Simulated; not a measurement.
{"formula": "MgCdZn2Te4", "space_group": "I-42m", "property": "doping limits", "method": {"name": "r²SCAN+rVV10 supercells of the charged native defects, at one k-point, corrected for their size, and set against HSE06's band edges", "program": "VASP 6.6.1, with our DFT code for the band edges and the permittivity, and pydefect 0.10.1 for the correction", "known_error": "Where two crystals' limits differed by 0.75 eV or more, the one with the lower value had reached the higher measured carrier density in 26 of 26 p-type pairs, mostly against three oxides, and 36 of 47 n-type ones, and in wide gaps the limits can be too hopeful by 0.7 eV or more."}, "notes": ["A limit is the Fermi level at which the first of these native defects costs nothing, and says nothing of whether a dopant dissolves or is shallow.", "The remaining notes are on the crystal's structure and ground state.", "The gap in r²SCAN+rVV10 is typically 20 to 30% too narrow, by our tests.", "With spin–orbit coupling a gap in r²SCAN+rVV10 is usually too narrow, so it needn't be nearer the real one than the gap without."], "caution": "Some of these results are doubtful; see the notes after them.", "values": {"host_band_gap_eV": 2.24, "p_type_limit_above_valence_band_eV": -0.17, "n_type_limit_below_conduction_band_eV": 0.23, "growth_for_these_limits": "the best for each doping"}, "structure": {"cell": {"a": 6.249, "c": 12.684}, "sites": [["Mg", "2a", 0, 0, 0], ["Cd", "2b", 0, 0, 0.5], ["Zn", "4d", 0, 0.5, 0.25], ["Te", "8i", 0.2469, 0.2469, 0.134]], "relaxed_in": "r²SCAN+rVV10", "starting_structure": "a calculated one from the Alexandria database"}, "ground_state": {"method": "r²SCAN+rVV10", "program": "our DFT code", "energy_above_hull_meV_per_atom": 17, "magnetic_order": "none"}, "notes_on_the_results": {"notes": ["The limits are from vacancies of Mg, Cd, Zn and Te; interstitial Mg, Cd, Zn and Te; the antisites Te on Mg, Te on Cd, Te on Zn, Mg on Te, Cd on Te and Zn on Te. Net charges are in brackets, with any spin. With its electrons paired, each is taken at its usual charges, or, if it has none, at growing charges of both signs, up to one that is too great for it, and beyond 4 only as far as its ions' full charges lead. Unpaired electrons are tried where one of those states has a level for them. A listed state needn't be the defect's stable one anywhere in the gap, and at a high charge may include carriers that the host traps beside it. The supercell has 48 atoms, and its images lie 11.7 Å apart. There, at one mean-value k-point, away from Γ, VASP relaxed 73 defect structures with PBEsol, and then, with r²SCAN+rVV10, each defect's best at each charge that it held. A relaxation stops, often at its first step in the second functional, once it is predicted to gain under 4 meV more in the first or 8 meV in the second, and that gain is counted. One that runs out of steps may have up to 50 meV left. The size correction (after Kumagai and Oba) uses a static permittivity of 9.5 to 9.6 by axis.", "Aligned by the mean electrostatic potential, HSE06's valence-band top lies 0.25 eV below r²SCAN+rVV10's, and its conduction-band bottom 0.18 eV above r²SCAN+rVV10's, whose gap is 1.81 eV with the supercell's settings. These values leave out spin–orbit coupling, which narrows the ground state's gap by 0.27 eV. The chemical potentials are bounded by the crystal's competing phases, calculated in our DFT code with r²SCAN+rVV10 at 0 K. Any lower form of its own formula is ignored. These energies put the crystal 17 meV per atom above its competing phases of other formulas, which is within the functional's error, so it is taken as level with them, which narrows the chemical potentials' range or fixes them.", "p-type limit: −0.17 eV, counted from the valence-band top into the gap, and so inside the band. Only with the Fermi level there would interstitial Mg (2+) cost nothing. By HSE06's edges that is too near the edge to tell whether p-type doping is hindered. This is with chemical potentials, counted from the elements at 0 K, of −1.97 eV for Mg, −0.95 eV for Cd, −0.98 eV for Zn and −0.09 eV for Te, in equilibrium with solid CdTe from the Materials Project, solid MgTe from the Materials Project, solid ZnTe from the Materials Project and solid MgTe₂ from the Materials Project.", "In that growth, with the Fermi level at the valence-band top, the formation energies, in the order in which the donors would pin it, are 0.34 eV for interstitial Mg (2+), 0.55 eV for interstitial Zn (2+), 0.58 eV for interstitial Cd (2+), 0.77 eV for Te on Mg (2+), 0.90 eV for Te on Cd (2+), 0.95 eV for Te on Zn (2+), 1.27 eV for the Te vacancy (2+), 3.37 eV for Mg on Te (4+), 1.07 eV for Te on Mg (+, spin 1/2), 1.10 eV for Te on Zn (+, spin 1/2), 3.35 eV for Mg on Te (3+, spin 1/2), 1.12 eV for Te on Cd (+, spin 1/2), 2.27 eV for Cd on Te (2+), 2.87 eV for Zn on Te (2+), 3.19 eV for Mg on Te (2+), 1.89 eV for interstitial Cd (+, spin 1/2), 1.95 eV for interstitial Zn (+, spin 1/2), 2.63 eV for interstitial Mg (+, spin 1/2), 3.21 eV for Cd on Te (+, spin 1/2), 3.72 eV for Zn on Te (+, spin 1/2) and 4.29 eV for Mg on Te (+, spin 1/2). Where a defect costs more at a greater charge, by these energies it never takes that charge with the Fermi level in the gap. Interstitial Mg (2+) has 4 Te at 2.72 Å, 4 Zn at 3.23 to 3.26 Å and 1 Cd at 3.29 Å.", "n-type limit: 0.23 eV, counted from the conduction-band bottom into the gap. With the Fermi level there, the Mg vacancy (2−) costs nothing. By HSE06's edges that is too near the edge to tell whether n-type doping is hindered. This is with chemical potentials, counted from the elements at 0 K, of −1.03 eV for Mg, 0.00 eV for Cd, −0.03 eV for Zn and −1.03 eV for Te, in equilibrium with elemental Cd, solid CdTe from the Materials Project, solid MgTe from the Materials Project and solid ZnTe from the Materials Project.", "In that growth, with the Fermi level at the conduction-band bottom, the formation energies, in the order in which the acceptors would pin it, are −0.46 eV for the Mg vacancy (2−), −0.42 eV for the Zn vacancy (2−), −0.31 eV for the Cd vacancy (2−), 1.28 eV for the Te vacancy (2−), 2.01 eV for the Te vacancy (3−, spin 1/2), 1.77 eV for Zn on Te (2−), 3.56 eV for Zn on Te (4−), 2.85 eV for Zn on Te (3−, spin 1/2), 2.85 eV for Cd on Te (3−, spin 1/2), 3.85 eV for Cd on Te (4−), 1.93 eV for Cd on Te (2−), 4.69 eV for Mg on Te (4−), 1.20 eV for the Mg vacancy (−, spin 1/2), 3.76 eV for Mg on Te (3−, spin 1/2), 1.32 eV for the Zn vacancy (−, spin 1/2), 2.68 eV for interstitial Te (2−), 1.37 eV for the Cd vacancy (−, spin 1/2), 2.84 eV for Mg on Te (2−), 1.85 eV for Cd on Te (−, spin 1/2), 1.86 eV for the Te vacancy (−, spin 1/2), 1.91 eV for Zn on Te (−, spin 1/2), 3.09 eV for Mg on Te (−, spin 1/2) and 3.15 eV for interstitial Te (−, spin 1/2). Where a defect costs more at a greater charge, by these energies it never takes that charge with the Fermi level in the gap. Around the Mg vacancy (2−), its 4 nearest Te (at first 2.77 Å away) move about 0.25 Å inwards.", "Te on Mg (4+), Te on Mg (3+), Te on Cd (4+), Te on Cd (3+), Te on Zn (4+), Te on Zn (3+), Cd on Te (4+), Cd on Te (3+), Zn on Te (4+) and Zn on Te (3+) are left out, since each doesn't hold that charge here, and takes electrons from the valence band or from distant atoms. Whether a defect holds a charge was tested only in PBEsol or r²SCAN, so a state that is left out might be held with the Fermi level between r²SCAN's band edge and HSE06's. The p-type limit lies beyond r²SCAN's own band edge, so such a state could pin the Fermi level sooner. A hole or an electron in a wide orbital that is made of a band's own states is taken to move with that band's edge from r²SCAN to HSE06. The formation energies above include that change, which is 0.18 eV for interstitial Mg (+, spin 1/2), 0.25 eV for the Mg vacancy (−, spin 1/2), 0.25 eV for the Cd vacancy (−, spin 1/2), 0.25 eV for the Zn vacancy (−, spin 1/2), 0.18 eV for Mg on Te (3−, spin 1/2) and 0.18 eV for Zn on Te (3−, spin 1/2)."]}, "run_times": {"this_property": ["Our DFT code, r²SCAN single point, 2 runs (8 atoms): 4 s (36 k-points) and 11 s (147 k-points) on 4 vCPUs.", "Our DFT code, r²SCAN single point with band energies, 2 runs (8 atoms, 36 k-points): 6 s (bands at 17 k-points) and 15 s (bands at 39 k-points) on 4 vCPUs (AMD EPYC).", "Our DFT code, HSE06 single point with band energies (8 atoms, 75 k-points, bands at 3 k-points): 95 s on 16 vCPUs (AMD EPYC).", "Our DFT code, r²SCAN single point with band energies (8 atoms, 75 k-points, bands at 4 k-points): 10 s on 4 vCPUs (AMD EPYC).", "Our DFT code, r²SCAN DFPT Γ-point phonons, permittivity and Born charges with their ground state (8 atoms, 75 k-points, 6×6×6 k-mesh for the density and further k-points of its own for the field's response): 44 s on 16 vCPUs (AMD EPYC).", "pydefect, finite-size charge corrections, 117 runs: 2 to 4 s each on 4 vCPUs (AMD EPYC), summing to 4.8 min.", "Its runs, timed or not, include those on the perfect crystal, and any on an element, but not those behind its hull of competing phases."]}}